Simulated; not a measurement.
{"formula": "RuIn3", "space_group": "P4_2/mnm", "property": "the elastic constants, and the bulk, shear and Young's moduli, in a hybrid", "method": {"name": "small strains in a hybrid, starting from the crystal as relaxed in r²SCAN0", "program": "dft", "run_in": "r²SCAN0", "as_run": ["The DFT code strained the relaxed crystal in r²SCAN0. Its stresses are corrected for a coarse k-mesh by runs of r²SCAN."], "in_general": "The crystal is strained slightly along each independent direction, in the hybrid that relaxed it and its own magnetic order. Each cell's atoms are relaxed on a coarse k-mesh, and r²SCAN's change of stress on a fine one corrects for that, except in a magnetic or correlated insulator, or where a strain nearly closes r²SCAN's gap. The moduli are Hill's means at 0 K. The DFT code relaxes the crystal and each strained cell's atoms, and gives the stresses. Our own scripts combine them and fit the constants."}, "notes": ["The DFT code strained the relaxed crystal in r²SCAN0. Its stresses are corrected for a coarse k-mesh by runs of r²SCAN."], "structure": {"cell": {"a": 6.973, "c": 7.236}, "sites": [["Ru", "4f", 0.1565, 0.1565, 0], ["In", "4c", 0, 0.5, 0], ["In", "8j", 0.3456, 0.3456, 0.2638]], "relaxed_in": "r²SCAN0", "starting_structure": "a calculated one from the Materials Project"}, "values": {"bulk_modulus_in_GPa": 104, "shear_modulus_in_GPa": 62, "Young's_modulus_in_GPa": 155}, "notes_on_the_results": {"notes": ["Elastic constants in GPa (atoms relaxed under strains of about 1%, x along a and y in the plane of a and b): C₁₁ = 188, C₁₂ = 67.1, C₁₃ = 75.7, C₃₃ = 135, C₄₄ = 76.4, C₆₆ = 72.2.", "A polycrystal, by Hill's mean: bulk modulus 104 GPa, shear modulus 62.0 GPa, Young's modulus 155 GPa, Poisson's ratio 0.25.", "Held at r²SCAN0's lattice and not its own, and with its atoms relaxed, r²SCAN gives a bulk modulus of 105 GPa and a shear modulus of 56.7 GPa."]}, "run_times": {"this_calculation": ["r²SCAN relaxation in a fixed cell for the elastic constants, 5 runs (16 atoms, 150 k-points): from 13 s (3 steps) to 23 s (4 steps) on 16 vCPUs (AMD EPYC), summing to 89 s.", "r²SCAN0 relaxation in a fixed cell for the elastic constants, 4 runs (16 atoms, 8 k-points): from 18 s to 36 s (both of those: 3 steps) on 16 vCPUs, summing to 96 s.", "r²SCAN single point for the elastic constants, 6 runs (16 atoms): from 5 s (8 k-points) to 18 s (150 k-points) on 4 vCPUs (AMD EPYC), summing to 55 s.", "r²SCAN single point for the elastic constants, 2 runs (16 atoms, 150 k-points): 7 to 24 s each on 16 vCPUs.", "Together these used 61 vCPU-minutes."]}}